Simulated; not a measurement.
{"formula": "Sc2Al", "space_group": "P6_3/mmc", "property": "relaxed structure and ground state", "method": {"name": "optB88-vdW", "program": "VASP 6.6.1", "in_general": "The crystal is relaxed with density functional theory in VASP, a plane-wave PAW code, using optB88-vdW, a nonlocal van der Waals functional, with spin. DFT starts from a learned potential's guess (PET-MAD or PET-OMat) where that lies near the starting structure, and from the starting structure too where the guess goes far. A few collinear magnetic orders are tried wherever a moment survives, and the relaxation keeps the starting symmetry unless such an order lowers it. All this is at 0 K, for perfectly ordered crystals, without zero-point energy, spin–orbit coupling or a Hubbard U. VASP gives the energies, forces and stresses, and our own optimiser moves the atoms and the cell, with the stress corrected for the finite cutoff."}, "structure": {"cell": {"a": 4.874, "c": 6.124}, "sites": [["Sc", "2a", 0, 0, 0], ["Sc", "2c", "1/3", "2/3", 0.25], ["Al", "2d", "1/3", "2/3", 0.75]], "relaxed_in": "optB88-vdW", "starting_structure": "a calculated one from the Materials Project", "before_relaxation": {"space_group": "P6_3/mmc", "cell": {"a": 4.893, "c": 6.161}, "sites": [["Sc", "2a", 0, 0, 0], ["Sc", "2c", "1/3", "2/3", 0.25], ["Al", "2d", "1/3", "2/3", 0.75]]}}, "values": {"volume_Å3_per_atom": 20.99, "density_g_per_cm3": 3.08, "formation_energy_eV_per_atom": -0.38, "band_gap_eV": 0.0, "magnetic_order": "none"}, "notes_on_the_results": {"notes": ["Relaxed Sc₂Al: space group P6_3/mmc, 6 atoms in the primitive cell, 20.99 Å³ per atom, 3.08 g/cm³", "Neighbours: Sc1 has 8 Sc (2 at 3.06 and 6 at 3.20 Å) and 6 Al at 3.20 Å. Sc2 has 5 Al (3 at 2.81 and 2 at 3.06 Å) and 6 Sc at 3.20 Å. Al has 11 Sc (3 at 2.81, 2 at 3.06 and 6 at 3.20 Å).", "Formation energy: −0.380 eV per atom, from hcp Sc (space group P6_3/mmc) and fcc Al (space group Fm-3m).", "Magnetism: no moments. No lower state came from starting with parallel or opposed spins.", "Band gap (optB88-vdW): none, so it is a metal. The density of states at the Fermi level, averaged over about 0.1 eV, is 1.45 per eV per atom."]}, "run_times": {"this_calculation": ["VASP, optB88-vdW single point, 10 runs: from 37 s (6 atoms, 48 k-points, spin-polarised, light settings) to 3.2 min (12 atoms, 120 k-points, spin-polarised, light settings) on 16 vCPUs, summing to 15 min.", "The learned potential PET-OMat, finite-difference Hessian to precondition DFT's relaxation (6 atoms): 9 s on 4 vCPUs (AMD EPYC).", "VASP, optB88-vdW relaxation (6 atoms, 180 k-points, 3 steps): 2.9 min on 16 vCPUs (AMD EPYC).", "VASP, optB88-vdW single point with band energies (6 atoms, 448 k-points, bands at 104 k-points): 98 s on 16 vCPUs (AMD EPYC).", "Together these used 5.1 vCPU-hours."]}}